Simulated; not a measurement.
{"material": "amorphous Al₅₀Si₂₄Zr₁₄Hf₁₂ oxynitride with 9% N", "family": "amorphous high-κ oxides", "design": {"base": "Al", "second": "Hf", "second_percent": 12, "third": "Zr", "third_percent": 14, "fourth": "Si", "fourth_percent": 24, "nitrogen": 9}, "nominal_atomic_percent": {"Al": 18.69, "Hf": 4.49, "N": 5.64, "O": 56.98, "Si": 8.97, "Zr": 5.23}, "method": "One cell of this glass, which learned potentials quenched from the melt and DFT then relaxed. One cell's values scatter about the glass's. Springs kept the hot anions from pairing. So fast a quench leaves more disorder than a real glass has, and the composition may really crystallise or unmix. VASP then calculated the cells in r²SCAN+rVV10 at one k-point, without spin. A cell counts as relaxed if no force is over 0.15 eV/Å. A learned potential proposes how the ions follow a strain or a field, and directions in which it slides are pinned. That can leave one cell's modulus a fifth too high. The moduli are Voigt's averages, an upper bound. Neighbours are counted within 1.32 times the cation's usual distance to its three nearest anions, and their means are over the cations. The mean bond length averages each kind of bond's median. The formation energy is from the elements' crystals and molecules, whose runs had their own cutoff and k-meshes, with no correction. The electrons' responses are plain r²SCAN's. The spectrum is of independent electrons on a finer mesh, with the empty bands raised by HSE06's shift. Tauc's line is fitted where α is 30,000 to 200,000 per cm, and no gap is given where it ends well below the cells' lowest transitions. The index is at 633 nm, from ε∞ in a finite field, with that spectrum's dispersion.", "check_against_measurements": {"summary": "Against measurements on dense films and bulk glasses of oxides and oxynitrides, this method's mean error, and its root-mean-square error in a change, were: density 1% low and 5% (45 cases); Young's modulus 18% low and 21% (29 cases); index 1% high and 3% (34 cases); dielectric constant κ 3% low and 37% (76 cases); Tauc gap 13% low and 23% (31 cases, and 1 with no value). Over amorphous materials of all sorts, they were 1% high and 2% for 50 bond lengths, and 1% high and 13% for 53 coordination numbers. No formation energy or thermal conductivity was compared.", "properties": {"density": {"bar": "met", "least_change_taken_as_resolved": "12%"}, "Young's modulus": {"bar": "missed, with an error in a change of 21% (23% among films), against a bar of 11% and 64% for predicting no change", "least_change_taken_as_resolved": "26%"}, "refractive index": {"bar": "missed, with an error in a change of 4.1% among films, against a bar of 3.5% and 19% for predicting no change", "least_change_taken_as_resolved": "7%"}, "dielectric constant κ": {"bar": "missed, with an error in a change of 37% (45% among films), against a bar of 15% and 90% for predicting no change", "least_change_taken_as_resolved": "57%"}, "Tauc gap": {"bar": "missed, with an error in a change of 23%, against a bar of 9% and 39% for predicting no change", "least_change_taken_as_resolved": "26%"}, "mean bond length": {"bar": "missed, with an error in a change of 2.7% among films, against a bar of 2% and 22% for predicting no change", "least_change_taken_as_resolved": "4%"}, "mean coordination number": {"bar": "missed, with an error in a change of 13% (15% among films), against a bar of 10% and 69% for predicting no change", "least_change_taken_as_resolved": "17%"}}}, "atoms_in_the_cell": {"Al": 18, "Hf": 5, "N": 6, "O": 56, "Si": 9, "Zr": 5}, "density_g_per_cm3": 4.147, "youngs_modulus_gpa": 133.303, "mean_coordination": 4.676, "mean_bond_length_angstrom": 1.888, "formation_energy_ev_per_atom": -3.057, "static_dielectric_constant": 9.053, "refractive_index": 1.792, "tauc_gap_ev": 5.187, "bulk_modulus_gpa": 97.683, "shear_modulus_gpa": 52.376, "electronic_dielectric_constant": 3.138, "hse06_gap_between_levels_at_gamma_ev": 4.451, "failures": [], "structure_from_the_learned_potential": {"cubic_cell_side_angstrom": 10.723, "positions_angstrom": {"Al": [[9.97, 8.937, 6.077], [7.05, 1.111, 2.361], [7.304, 6.382, 2.822], [8.177, 2.822, 10.691], [5.422, 3.696, 9.282], [3.772, 9.015, 2.909], [0.991, 2.0, 9.013], [0.325, 2.67, 5.277], [10.469, 2.317, 2.322], [1.692, 9.828, 7.777], [1.793, 0.526, 2.018], [7.534, 5.622, 9.063], [2.613, 0.227, 5.088], [7.399, 8.401, 7.683], [7.937, 6.183, 5.921], [5.399, 6.889, 8.318], [4.908, 1.563, 3.564], [5.717, 3.797, 1.758]], "Hf": [[1.486, 6.361, 1.796], [10.245, 4.682, 7.285], [2.883, 3.386, 0.961], [3.622, 0.986, 9.152], [10.397, 4.784, 10.491]], "N": [[2.496, 9.483, 6.099], [1.674, 4.951, 0.212], [9.881, 3.12, 3.883], [5.98, 7.544, 6.707], [5.441, 0.203, 2.415], [5.396, 0.31, 10.191]], "O": [[8.398, 5.388, 7.563], [9.366, 8.766, 10.603], [0.476, 5.458, 3.234], [6.282, 9.824, 5.318], [1.435, 9.828, 1.088], [9.786, 3.034, 0.844], [4.41, 2.899, 2.56], [1.984, 7.58, 0.119], [1.515, 1.516, 5.059], [2.829, 10.484, 3.344], [1.754, 7.754, 7.75], [0.244, 0.746, 9.91], [7.06, 2.661, 1.389], [9.663, 2.816, 6.455], [4.373, 0.957, 5.161], [4.817, 3.926, 0.212], [8.642, 7.865, 6.571], [4.017, 7.135, 9.25], [4.779, 2.382, 8.38], [2.877, 4.988, 7.713], [8.542, 5.218, 2.943], [3.3, 0.971, 0.825], [10.244, 6.554, 0.949], [6.762, 1.46, 6.488], [0.423, 7.808, 5.467], [2.702, 6.547, 5.554], [5.796, 5.407, 2.617], [7.751, 7.463, 1.565], [2.65, 9.747, 9.397], [3.775, 4.438, 5.095], [5.857, 5.207, 8.599], [10.635, 3.383, 8.857], [2.466, 2.577, 9.817], [6.649, 2.016, 3.877], [7.058, 7.341, 9.064], [10.585, 9.739, 7.621], [1.176, 4.198, 5.97], [8.299, 1.074, 10.092], [3.953, 9.222, 1.046], [8.326, 4.774, 10.361], [7.783, 10.024, 8.191], [2.808, 7.514, 2.862], [1.506, 2.345, 2.002], [7.101, 4.571, 5.466], [7.191, 7.2, 4.441], [9.588, 10.048, 4.77], [4.986, 10.684, 7.573], [0.1, 5.886, 8.803], [3.017, 5.042, 2.352], [8.411, 0.146, 2.47], [0.077, 0.558, 2.713], [7.022, 2.957, 9.313], [9.924, 8.686, 2.487], [4.863, 8.057, 4.017], [1.95, 0.945, 7.88], [9.559, 5.455, 5.348]], "Si": [[6.045, 8.208, 5.164], [2.656, 4.94, 6.134], [1.883, 7.914, 6.101], [2.475, 9.103, 0.155], [4.7, 0.065, 0.936], [5.589, 0.348, 6.138], [9.831, 4.867, 3.815], [9.668, 10.154, 3.17], [9.262, 7.878, 1.214]], "Zr": [[9.524, 10.298, 9.422], [2.261, 6.316, 9.149], [7.859, 2.858, 5.314], [6.639, 0.984, 8.763], [4.029, 5.929, 3.735]]}}, "structure_relaxed_by_dft": {"cubic_cell_side_angstrom": 10.709, "positions_angstrom": {"Al": [[9.959, 8.918, 6.07], [7.05, 1.109, 2.355], [7.283, 6.38, 2.816], [8.167, 2.828, 10.676], [5.404, 3.696, 9.251], [3.767, 9.002, 2.911], [0.988, 1.997, 8.996], [0.323, 2.671, 5.272], [10.457, 2.305, 2.318], [1.702, 9.804, 7.766], [1.798, 0.53, 2.016], [7.519, 5.618, 9.061], [2.612, 0.233, 5.084], [7.399, 8.386, 7.678], [7.917, 6.172, 5.919], [5.387, 6.894, 8.32], [4.904, 1.566, 3.559], [5.713, 3.797, 1.75]], "Hf": [[1.477, 6.364, 1.8], [10.224, 4.676, 7.268], [2.884, 3.379, 0.961], [3.62, 0.992, 9.135], [10.384, 4.772, 10.474]], "N": [[2.508, 9.467, 6.087], [1.67, 4.95, 0.208], [9.863, 3.113, 3.875], [5.971, 7.541, 6.706], [5.442, 0.203, 2.416], [5.388, 0.312, 10.17]], "O": [[8.379, 5.38, 7.559], [9.362, 8.748, 10.585], [0.473, 5.445, 3.236], [6.278, 9.819, 5.312], [1.432, 9.823, 1.084], [9.777, 3.021, 0.839], [4.408, 2.906, 2.562], [1.956, 7.573, 0.116], [1.517, 1.522, 5.055], [2.829, 10.476, 3.34], [1.76, 7.743, 7.741], [0.258, 0.74, 9.904], [7.052, 2.658, 1.385], [9.646, 2.805, 6.449], [4.368, 0.963, 5.154], [4.809, 3.91, 0.203], [8.635, 7.842, 6.561], [4.015, 7.127, 9.273], [4.774, 2.378, 8.349], [2.9, 4.972, 7.712], [8.519, 5.211, 2.929], [3.303, 0.981, 0.822], [10.224, 6.538, 0.948], [6.751, 1.46, 6.489], [0.428, 7.792, 5.453], [2.701, 6.526, 5.547], [5.786, 5.405, 2.596], [7.732, 7.471, 1.566], [2.656, 9.73, 9.379], [3.778, 4.419, 5.082], [5.844, 5.21, 8.591], [10.606, 3.369, 8.842], [2.454, 2.582, 9.802], [6.651, 2.018, 3.873], [7.049, 7.336, 9.059], [10.579, 9.72, 7.605], [1.171, 4.199, 5.968], [8.298, 1.084, 10.067], [3.943, 9.211, 1.05], [8.307, 4.773, 10.362], [7.783, 10.014, 8.168], [2.799, 7.509, 2.866], [1.505, 2.341, 1.999], [7.051, 4.583, 5.467], [7.179, 7.188, 4.439], [9.569, 10.029, 4.767], [4.97, 10.668, 7.567], [0.104, 5.871, 8.783], [3.005, 5.038, 2.341], [8.402, 0.126, 2.454], [0.083, 0.55, 2.715], [7.01, 2.966, 9.299], [9.926, 8.658, 2.49], [4.853, 8.05, 4.018], [1.945, 0.937, 7.87], [9.528, 5.43, 5.339]], "Si": [[6.036, 8.201, 5.165], [2.663, 4.923, 6.13], [1.89, 7.903, 6.089], [2.473, 9.09, 0.152], [4.705, 0.066, 0.936], [5.577, 0.35, 6.133], [9.805, 4.851, 3.8], [9.661, 10.131, 3.165], [9.251, 7.862, 1.212]], "Zr": [[9.523, 10.283, 9.407], [2.256, 6.299, 9.151], [7.835, 2.872, 5.323], [6.641, 0.991, 8.748], [4.028, 5.916, 3.725]]}}, "run_times": ["melt and quench on the learned potential PET-MAD-S 1.6 (with VASP's single points, to correct its pressure), 6 runs (99 to 104 atoms): 2,924 to 10,960 s each on 4 vCPUs (AMD EPYC, Intel Xeon).", "r²SCAN+rVV10 relaxation in VASP, 6 runs (99 to 104 atoms): 203 to 682 s each on 16 vCPUs (AMD EPYC, Intel Xeon).", "r²SCAN response to a field in VASP, 4 runs (99 to 104 atoms): 760 to 1,823 s each on 16 vCPUs (AMD EPYC, Intel Xeon).", "r²SCAN+rVV10 force constants in VASP, 4 runs (99 to 104 atoms): 438 to 741 s each on 16 vCPUs (AMD EPYC).", "r²SCAN+rVV10 elastic constants in VASP, 6 runs (99 to 104 atoms): 614 to 1,109 s each on 16 vCPUs (AMD EPYC, Intel Xeon).", "HSE06 levels in VASP, 4 runs (99 to 104 atoms): 147 to 191 s each on 16 vCPUs (AMD EPYC).", "r²SCAN optical spectrum in VASP, 4 runs (99 to 104 atoms): 413 to 859 s each on 16 vCPUs (AMD EPYC, Intel Xeon)."]}